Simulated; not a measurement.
{"film": "amorphous In–Zn oxide (In:Zn = 1:1)", "defect": "one added H", "method": "Plane-wave PAW DFT in VASP 6.6.1, with the potentials In_d, Ga_d_GW, Zn, O and H, at 450 eV, in a periodic amorphous cell of about 72 metal atoms, made self-consistent at the one k-point (¼, ¼, ¼). Each run begins with a rough one in PBEsol, which in a charged cell gives a BRMIX warning, as it starts from neutral atoms. Every run is a single point at a structure that r²SCAN relaxed in our DFT code, in a cell that a learned potential had quenched. A defect's structure is a minimum from a search about one site. It needn't be the lowest there, nor its charge the stable one. The cell has one defect for about 100 O, and a uniform background cancels any charge. Its O are matched to the perfect film's by the least movement, which also names any vacant site, and a distance from the defect is from the nearest of that site and its H. r²SCAN and LAK are meta-GGAs, and HSE06 is a screened hybrid. A shift is a core electron's binding energy, as XPS sees it, less its element's mean in the perfect cell. An initial-state shift has no hole, and is that of the depth of r²SCAN's 1s level, for the metals too. A shift with the hole comes from the cost in total energy of taking an electron from one atom's O 1s, In 3d, Ga 2p or Zn 2p shell and out of the cell, while the valence electrons relax, without spin, and the atoms and the other core electrons are held. That cost less the 1s level's depth is set against its mean over eight O, or two atoms of that metal, drawn at random from the perfect cell, and the difference is added to the initial-state shift. A defect's cell is aligned with the perfect one on the levels of the half of the atoms that lie furthest from the defect. The atoms described are any hydroxyl's O, the nearest metal to any H on metal and, where electrons are trapped, the nearby metal or pair of metals whose spheres gain most s electrons in r²SCAN. Beside an H, those must also match the metals that hold the electrons in our DFT code. If that leaves no O or no metal, the most changed one is added, which is that within 4 Å whose 1s level the defect moves most, up or down. In, Ga and Zn count as bonded to O within 2.65, 2.35 and 2.5 Å, and to H within 2.45, 2.2 and 2.25, and H to O within 1.3.", "film's_making": "The film is modelled by 7 cubic, periodic and stoichiometric cells of 162 atoms, with no surface and no hydrogen of their own. A learned potential cooled each from a melt, at 10 K/ps from 1,900 to 700 K, at no pressure. 5 more of this film's cells were dropped for beginning to crystallise. r²SCAN relaxed the cells to zero pressure, though a cube keeps a shear stress of about 1 GPa, and aged them: it put a vacancy (neutral, and +2) or a proton at each O, or a hydride beside each metal atom, relaxed, undid that and relaxed again, and kept any form that was over 0.04 eV lower with no O–O or metal–metal bond. A wider search can still find lower ones. A sputtered or ALD film isn't made so, and its structure may differ.", "known_errors": "An initial-state shift can have the wrong sign beside a defect: in our first 450 or so defects, r²SCAN's hole added 0.4 to 1.0 eV at a hydroxyl, and took 0.3 to 1.0 eV from a metal with trapped electrons, 0.2 ± 0.1 from a hydride's metal and 0.1 ± 0.2 from an O beside a vacancy. Beside a charged defect that was alone, with no free carriers, the shifts would be roughly 0.2 eV higher for each positive charge and lower for each negative one, which can be 100% of them, and that isn't added. The few drawn atoms leave the zero of the shifts with a hole unsure by about 0.04 eV, or 8% of a shift of 0.5 eV. In five defects' cells, a cutoff of 600 eV or four k-points moved r²SCAN's shifts by at most 0.01 eV, or 2% of their mean size. Between gases, such shifts were within about 5% of those of PySCF with all electrons, though each metal had only two or three gases. No larger cell was tried, and no second code has repeated a film.", "lab_check": "Against hydroxyls' measured O 1s shifts in eight crystalline hydroxides and oxyhydroxides, r²SCAN's were 14% (0.16 eV) off on average, mostly too small, which passes our bar of 25%. LAK's and HSE06's were 12% off. In amorphous InGaZnO₄, ZnGa₂O₄ and ZnAl₂O₄, seven separations of O 1s from a metal's line, less the same in that metal's own oxide, were 92% (0.23 eV) off in r²SCAN, which misses that bar, though the sources themselves scatter by 0.1 to 0.3 eV. The shifts of metal–metal bonds in GaSe and InSe had the right sign and were 33% too small, but are too few for a test. No shift at a vacancy or a hydride was checked.", "series": "XPS shifts: added H atoms in amorphous In–Zn oxide (In:Zn = 1:1)", "cell": {"name": "cell 2, site 108", "atoms_with_no_defect": "In36 Zn36 O90", "side_Å": 12.77, "film's_density_g/cm³": 6.32}, "charge": "−1", "hydrogen_is": "H on metal", "atoms_within_4_Å_of_the_defect_or_described_below,_by_their_numbers_in_this_cell,_xyz_in_Å": "H 162: 0.00 0.00 0.00; In 29: 1.86 -0.07 0.59; In 16: 0.06 0.75 -1.82; O 79: -1.65 -0.08 1.75; O 108: 2.00 -0.03 -1.50; O 152: -0.88 2.45 -0.54; Zn 51: -1.77 1.75 1.19; O 72: 1.47 1.49 1.90; O 107: -0.03 -2.86 0.05; In 21: -1.62 -2.10 1.09; O 99: -2.04 0.65 -2.21; O 98: -0.39 -1.33 -2.84; O 94: 2.28 -1.80 1.71; O 160: -3.12 -1.59 -0.35; In 7: -2.56 -1.45 -2.37; Zn 70: 1.97 3.13 1.06; In 10: -0.03 -3.27 -2.08; Zn 66: 1.25 -3.48 1.43; O 154: 3.85 0.90 0.37; O 116: 0.96 2.18 -3.20", "about_this_form": ["This form came from a search for H on metal, which usually isn't the lowest at this charge: in r²SCAN a hydroxyl beside a metal–metal bond is often lower."], "atoms": [{"line": "O 1s of atom 108", "is": "the most changed O within 4 Å", "neighbours_(and_how_many_O_each_metal_has)": "In at 2.09 Å (4 O), In at 2.12 Å (5 O), In at 2.19 Å (6 O), Zn at 2.30 Å (5 O)", "from_the_defect_Å": 2.5, "in_the_perfect_film": "In at 2.02 Å (4 O), In at 2.04 Å (5 O), In at 2.27 Å (6 O)", "moved_from_there_Å": 0.39, "initial-state_shift_in_r²SCAN_eV": -0.44, "of_which_the_change_from_the_perfect_film_eV": -0.51, "shift_with_the_hole_eV": {"r²SCAN": -0.48, "LAK": -0.51, "HSE06": -0.5}}, {"line": "In 3d of atom 29", "is": "the nearest metal to an H on metal", "neighbours": "O at 2.07, 2.09, 2.10 and 2.23 Å; H at 1.95 Å; nearest metal In at 3.11 Å", "from_the_defect_Å": 1.95, "in_the_perfect_film": "O at 2.02, 2.05, 2.07 and 2.16 Å; nearest metal Zn at 3.07 Å", "moved_from_there_Å": 0.24, "initial-state_shift_in_r²SCAN_eV": 0.07, "of_which_the_change_from_the_perfect_film_eV": -0.17, "shift_with_the_hole_eV": {"r²SCAN": -0.06, "LAK": -0.08, "HSE06": -0.07}}], "other_atoms_within_4_Å": {"columns": "the atom (and its neighbours), its distance from the defect in Å, its initial-state shift in r²SCAN, and the change in that from the perfect film, in eV", "rows": ["In 16 (5 O and 1 H, was 5 O) 1.96 0.23 -0.24", "O 79 (In2Zn) 2.40 -0.17 -0.03", "O 152 (In3Zn) 2.66 0.12 -0.29", "Zn 51 (4 O) 2.76 0.19 -0.08", "O 72 (In2Zn) 2.83 -0.22 -0.30", "O 107 (In2Zn2, was In2Zn) 2.86 -0.17 0.07", "In 21 (5 O) 2.87 0.05 0.12", "O 99 (In4) 3.08 0.02 -0.15", "O 98 (In3Zn) 3.16 -0.16 0.03", "O 94 (In2Zn2) 3.37 0.34 0.01", "O 160 (In2Zn2) 3.52 0.00 0.04", "In 7 (6 O) 3.78 -0.21 0.00", "Zn 70 (4 O) 3.84 0.08 -0.10", "In 10 (6 O) 3.88 -0.24 0.03", "Zn 66 (4 O) 3.97 0.26 0.07", "O 154 (In2Zn2) 3.98 -0.02 -0.30", "O 116 (In2Zn2) 3.99 0.12 -0.12"]}, "initial-state_shifts_in_r²SCAN_of_the_cell's_90_O": {"mean_change_from_the_perfect_film_of_the_11_within_4_Å_eV": -0.14, "greatest_eV": {"here": 0.61, "at_the_same_sites_in_the_perfect_film": 0.64}, "number_over_+0.8_eV": {"here": 0, "at_the_same_sites_in_the_perfect_film": 0}}, "rough_addition_to_the_shifts_beside_the_defect_if_it_were_alone,_with_no_background_or_free_carriers,_as_a_point_charge_in_the_film's_calculated_static_permittivity_eV": -0.18, "mean_seconds_for_one_hole_on_16_vCPUs,_with_the_last_two_starting_from_r²SCAN's_orbitals": {"the start in PBEsol": 226, "r²SCAN": 438, "LAK": 482, "HSE06": 2064}, "run_times": ["r²SCAN ground state, with core levels and field gradients, in VASP, 2 runs (162 to 163 atoms): 1,083 to 1,143 s each on 16 vCPUs (AMD EPYC).", "single points with a core hole in r²SCAN, then LAK, then HSE06, in VASP, 2 runs (163 atoms): 3,022 to 3,399 s each on 16 vCPUs (AMD EPYC).", "LAK ground state, with core levels and field gradients, in VASP (163 atoms): 564 s on 16 vCPUs (Intel Xeon).", "HSE06 ground state, with core levels and field gradients, in VASP (163 atoms): 2,565 s on 16 vCPUs (AMD EPYC)."]}